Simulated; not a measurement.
{"formula": "Ba2AlSbSe5", "space_group": "Cmc2_1", "property": "second-order optical susceptibility", "method": {"name": "r²SCAN perturbation theory to third order, for the electrons at low frequency with the ions held, on the structure from r²SCAN+rVV10", "program": "The DFT code, with our own scripts for the figures over directions", "known_error": "In our tests on 17 crystals with gaps over 1.5 eV in r²SCAN, a main entry was typically 15% from the one measured with infrared light and at worst 3 times it, in NaNO₂, and small entries were far rougher."}, "notes": ["The response has local fields but no excitons, and keeps r²SCAN's own gap, which is about 1.7 eV on its k-mesh, though a mesh can miss the band edges.", "d is half of χ⁽²⁾, in Voigt's notation with x, y and z along a, b and c. Symmetry, and Kleinman's at low frequency, gives the entries that aren't listed, and all change sign in the inverted crystal.", "A powder's d is Kurtz and Perry's root mean square over orientations, which ignores phase matching. The largest d is a size, without its sign.", "Miller's ratio is the powder's d over the cube of the mean linear susceptibility.", "The values leave out spin–orbit coupling.", "The remaining notes are on the crystal's structure and ground state.", "The gap in r²SCAN+rVV10 is typically 20 to 30% too narrow, by our tests."], "values": {"powder_d_pm_per_V": 9.56, "largest_d_with_pump_and_harmonic_polarised_alike_pm_per_V": 12.4, "light_polarised_for_that_d": "at θ = 48° from z and φ = 0° from x", "d_pm_per_V": {"d31": 9.23, "d32": 7.43, "d33": 7.16}, "refractive_indices_for_light_polarised": {"along a": 2.844, "along b": 2.585, "along c": 2.525}, "miller_ratio_pm_per_V": 0.043}, "structure": {"cell": {"a": 4.199, "b": 18.597, "c": 13.451}, "sites": [["Ba", "4a", 0, 0.1157, 0], ["Ba", "4a", 0, 0.1297, 0.3587], ["Al", "4a", 0, 0.4472, 0.2663], ["Sb", "4a", 0, 0.2039, 0.6548], ["Se", "4a", 0, 0.0251, 0.6747], ["Se", "4a", 0, 0.291, 0.0149], ["Se", "4a", 0, 0.3207, 0.3102], ["Se", "4a", 0, 0.3435, 0.6776], ["Se", "4a", 0, 0.494, 0.9211]], "relaxed_in": "r²SCAN+rVV10", "starting_structure": "a calculated one from the Alexandria database"}, "ground_state": {"method": "r²SCAN+rVV10", "program": "dft", "energy_above_hull_meV_per_atom": 13, "magnetic_order": "none"}, "run_times": {"this_property": ["r²SCAN DFPT Raman tensors and χ⁽²⁾ with their ground state (18 atoms, 20 k-points, 135-point k-mesh for the density and further k-points of its own for the field's response): 17 min on 16 vCPUs (Intel Xeon)."]}}